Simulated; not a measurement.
{"material": "Y₂Au on AlSb(001)", "family": "metallic compounds on III–V and II–VI semiconductors", "design": {"semiconductor": "AlSb", "face": "(001)", "contact": "Y2Au"}, "name": "Y₂Au on AlSb(001)", "semiconductor": "AlSb", "semiconductor_face": "(001)", "contact": "Y2Au", "contact_structure": "relaxed from COD 2018284", "contact_space_group": "Pnma", "spin": "none, so any magnetic order is left out", "terminating_element": null, "segregated_element": null, "method": "Periodic cells of alternating semiconductor and contact, each with two interfaces and its own orientation of the contact, which takes the strain. The learned potential PET-MAD chose each cell's endings and arrangement. Our DFT code then relaxed all but the semiconductor's middle in r²SCAN (PAW, 480 eV). A barrier joins r²SCAN's Fermi level to the bulk's HSE06 band edges through the electrostatic potential in that middle, with spin–orbit coupling in the valence edge. It and the interface energy are means of the cell's two interfaces. The interface energy is against the bulk semiconductor and the strained contact, whose strain energy is the learned potential's, at the chemical potentials given, which are in the middle of any range that is left free, and against the pure element for any added atoms. That with no reservoir has each cell at the potentials that favour it least, of those that the two crystals allow. A relaxation has settled once its forces are under 0.12 eV/Å and the next step promises under 0.03 eV, or once they are under 0.35 eV/Å and two steps have gained under 0.03 eV.", "check_against_measurements": {"summary": "This method failed its comparison with measurements on such contacts. Against 47 published barriers of cleanly laid contacts on III–V crystals, nearly all pure metals and two on an antimony-covered face, it was 0.30 eV off (root mean square), and 0.19 eV too low on average. The difference between two contacts on one crystal was 0.22 eV off, which is worse than the 0.17 eV of predicting none, though the difference between two semiconductors under one metal did beat that. These compounds, the ordered alloys and interface energies are unchecked. So these values are this method's, and aren't known to be a real contact's.", "properties": {}}, "notes": ["every interface is clean and at 0 K; the search lets the outer 3 to 4 Å of each crystal mix, which for a reactive metal can take up most or all of the contact, as that may be only 11 Å thick", "the search is short and can miss the lowest arrangement, and the barriers have no image lowering or band bending", "the k-mesh is shifted to leave out the zone's centre, so states at a band's very edge aren't sampled; a negative barrier means that the Fermi level lies in the band, and its size is rough", "VASP supplied the band edges' small steps from the k-mesh to the true extrema, and the spin–orbit shift"], "caution": "Some of these results are doubtful; see the notes after them.", "electron_barrier_eV": 0.27, "hole_barrier_eV": 1.3, "hse06_band_gap_eV": 1.57, "interface_energy_J_per_m2": -0.34, "interface_energy_with_no_reservoir_J_per_m2": 0.06, "values_are": "means over the cells", "cells_without_a_result": 0, "barrier_standard_error_eV": 0.14, "barrier_standard_error_is": "from the 0.14 eV by which such a contact's cells usually scatter", "chemical_potentials_against_the_elements_eV": {"Al": -0.27, "Sb": -0.27, "Y": -0.55, "Au": -1.1}, "cells": [{"contact_face": "(110)", "contact_strains_percent": [0.4, -2.1], "area_angstrom2": 76.4, "formula": "Al28Au12Sb34Y28", "electron_barrier_eV": 0.27, "hole_barrier_eV": 1.3, "interface_energy_J_per_m2": -0.34, "k_mesh": [4, 4, 1], "largest_force_eV_per_angstrom": 0.087, "relaxation_settled": true, "thickest_mixed_layer_angstrom": 3.0, "contact_atoms": 40, "contact_atoms_over_3.6_angstrom_from_the_semiconductors": 16, "structure_from_the_learned_potential": {"lattice_angstrom": [[8.74, 0.0, 0.0], [0.0, 8.74, 0.0], [-3.372, 3.026, 37.486]], "species": ["Y", "Y", "Y", "Y", "Au", "Sb", "Au", "Y", "Y", "Y", "Sb", "Sb", "Y", "Sb", "Sb", "Al", "Al", "Al", "Al", "Sb", "Sb", "Sb", "Sb", "Al", "Al", "Al", "Al", "Sb", "Sb", "Sb", "Sb", "Al", "Al", "Al", "Al", "Sb", "Sb", "Sb", "Sb", "Al", "Al", "Al", "Al", "Sb", "Sb", "Sb", "Sb", "Al", "Al", "Al", "Al", "Sb", "Sb", "Sb", "Sb", "Al", "Al", "Al", "Al", "Sb", "Sb", "Sb", "Sb", "Al", "Al", "Al", "Al", "Sb", "Sb", "Sb", "Sb", "Y", "Y", "Y", "Y", "Au", "Y", "Y", "Y", "Sb", "Au", "Y", "Au", "Y", "Au", "Y", "Y", "Y", "Au", "Au", "Y", "Y", "Y", "Y", "Au", "Au", "Y", "Y", "Y", "Y", "Au", "Au"], "cartesian_positions_angstrom": [[1.113, 4.48, -14.047], [1.728, 8.142, -13.841], [6.594, 3.27, -14.024], [6.959, 8.677, -13.341], [7.35, 5.864, -13.27], [3.763, 3.511, -13.097], [4.184, 0.453, -12.707], [4.429, 6.374, -11.61], [0.119, 2.092, -11.17], [0.054, 6.57, -10.864], [2.278, 8.673, -10.393], [6.666, 4.356, -10.29], [4.471, 2.211, -10.457], [6.606, 8.673, -10.171], [2.107, 4.37, -10.14], [0.076, 0.013, -8.542], [4.381, 8.632, -8.529], [4.402, 4.476, -8.535], [8.74, 4.38, -8.43], [4.373, 6.55, -6.93], [4.371, 2.186, -7.025], [-0.0, 6.595, -6.954], [0.002, 2.163, -6.968], [6.555, 2.185, -5.408], [6.555, 6.555, -5.408], [2.185, 2.185, -5.408], [2.185, 6.555, -5.408], [6.555, 4.37, -3.863], [6.555, 0.0, -3.863], [2.185, 4.37, -3.863], [2.185, 0.0, -3.863], [0.0, 0.0, -2.318], [0.0, 4.37, -2.318], [4.37, 0.0, -2.318], [4.37, 4.37, -2.318], [0.0, 2.185, -0.772], [0.0, 6.555, -0.772], [4.37, 2.185, -0.772], [4.37, 6.555, -0.772], [2.185, 6.555, 0.772], [2.185, 2.185, 0.772], [6.555, 6.555, 0.772], [6.555, 2.185, 0.772], [2.185, 0.0, 2.318], [2.185, 4.37, 2.318], [6.555, 0.0, 2.318], [6.555, 4.37, 2.318], [4.37, 4.37, 3.863], [4.37, 0.0, 3.863], [0.0, 4.37, 3.863], [0.0, 0.0, 3.863], [4.37, 6.555, 5.408], [4.37, 2.185, 5.408], [0.0, 6.555, 5.408], [0.0, 2.185, 5.408], [6.558, 2.194, 6.957], [6.554, 6.542, 6.949], [2.18, 2.213, 6.902], [2.186, 6.519, 6.896], [2.192, -0.009, 8.396], [2.174, 4.372, 8.473], [6.565, 4.376, 8.538], [6.559, 8.733, 8.542], [4.278, 0.004, 9.993], [4.336, 4.346, 10.005], [0.102, 0.006, 9.996], [0.03, 4.417, 10.051], [4.302, 6.502, 11.634], [0.111, 2.226, 11.65], [4.33, 2.201, 11.703], [0.074, 6.574, 11.761], [6.554, 8.745, 12.07], [2.189, 4.382, 12.931], [2.2, 0.068, 12.746], [6.583, 4.326, 12.815], [7.896, 1.519, 14.356], [4.604, 6.858, 14.709], [4.955, 1.466, 14.774], [8.237, 7.315, 14.927], [0.014, 4.253, 15.13], [4.023, 4.053, 15.11], [1.789, 1.983, 16.046], [2.182, 7.912, 15.701], [6.283, 4.526, 16.889], [6.221, 7.374, 17.118], [7.273, 1.242, 17.254], [2.481, 5.267, 17.227], [3.803, 8.658, 18.012], [4.172, 2.794, 18.149], [-0.109, 4.494, 18.701], [0.311, 7.485, 18.719], [1.219, 2.034, 19.447], [5.798, 6.494, 19.936], [6.543, 2.917, 20.154], [7.186, 0.128, 20.748], [2.707, 7.204, 20.411], [3.359, 4.325, 20.584], [4.217, 0.764, 21.451], [0.069, 5.267, 21.527], [0.884, 8.734, 22.271], [1.424, 2.812, 22.167], [5.605, 4.674, 22.501]]}, "structure_relaxed_in_r2scan": {"lattice_angstrom": [[8.74, 0.0, 0.0], [0.0, 8.74, 0.0], [-3.446, 3.06, 37.519]], "species": ["Y", "Y", "Y", "Y", "Au", "Sb", "Au", "Y", "Y", "Y", "Sb", "Sb", "Y", "Sb", "Sb", "Al", "Al", "Al", "Al", "Sb", "Sb", "Sb", "Sb", "Al", "Al", "Al", "Al", "Sb", "Sb", "Sb", "Sb", "Al", "Al", "Al", "Al", "Sb", "Sb", "Sb", "Sb", "Al", "Al", "Al", "Al", "Sb", "Sb", "Sb", "Sb", "Al", "Al", "Al", "Al", "Sb", "Sb", "Sb", "Sb", "Al", "Al", "Al", "Al", "Sb", "Sb", "Sb", "Sb", "Al", "Al", "Al", "Al", "Sb", "Sb", "Sb", "Sb", "Y", "Y", "Y", "Y", "Au", "Y", "Y", "Y", "Sb", "Au", "Y", "Au", "Y", "Au", "Y", "Y", "Y", "Au", "Au", "Y", "Y", "Y", "Y", "Au", "Au", "Y", "Y", "Y", "Y", "Au", "Au"], "cartesian_positions_angstrom": [[1.099, 4.486, -14.091], [1.788, 8.209, -13.799], [6.564, 3.198, -14.041], [6.995, 8.674, -13.348], [7.305, 5.824, -13.278], [3.744, 3.529, -13.132], [4.264, 0.52, -12.76], [4.416, 6.368, -11.653], [0.048, 2.099, -11.186], [0.053, 6.571, -10.965], [2.264, 8.689, -10.411], [6.658, 4.381, -10.287], [4.473, 2.238, -10.513], [6.634, 8.673, -10.14], [2.093, 4.366, -10.148], [0.079, 0.007, -8.505], [4.382, 8.64, -8.544], [4.379, 4.448, -8.501], [8.733, 4.403, -8.462], [4.371, 6.559, -6.925], [4.365, 2.166, -6.998], [0.001, 6.587, -6.929], [0.002, 2.193, -6.954], [6.555, 2.185, -5.408], [6.555, 6.555, -5.408], [2.185, 2.185, -5.408], [2.185, 6.555, -5.408], [6.555, 4.37, -3.863], [6.555, 0.0, -3.863], [2.185, 4.37, -3.863], [2.185, 0.0, -3.863], [0.0, 0.0, -2.318], [0.0, 4.37, -2.318], [4.37, 0.0, -2.318], [4.37, 4.37, -2.318], [0.0, 2.185, -0.772], [0.0, 6.555, -0.772], [4.37, 2.185, -0.772], [4.37, 6.555, -0.772], [2.185, 6.555, 0.772], [2.185, 2.185, 0.772], [6.555, 6.555, 0.772], [6.555, 2.185, 0.772], [2.185, 0.0, 2.318], [2.185, 4.37, 2.318], [6.555, 0.0, 2.318], [6.555, 4.37, 2.318], [4.37, 4.37, 3.863], [4.37, 0.0, 3.863], [0.0, 4.37, 3.863], [0.0, 0.0, 3.863], [4.37, 6.555, 5.408], [4.37, 2.185, 5.408], [0.0, 6.555, 5.408], [0.0, 2.185, 5.408], [6.56, 2.199, 6.979], [6.553, 6.544, 6.97], [2.178, 2.208, 6.923], [2.188, 6.527, 6.92], [2.172, -0.003, 8.414], [2.171, 4.37, 8.471], [6.55, 4.379, 8.535], [6.562, 8.736, 8.521], [4.296, 0.016, 9.98], [4.326, 4.341, 10.04], [0.066, 0.018, 10.027], [0.021, 4.431, 10.062], [4.293, 6.504, 11.648], [0.096, 2.242, 11.638], [4.333, 2.201, 11.769], [0.069, 6.585, 11.764], [6.52, 8.71, 12.165], [2.154, 4.411, 12.957], [2.212, 0.094, 12.807], [6.596, 4.335, 12.935], [7.964, 1.506, 14.372], [4.636, 6.848, 14.716], [5.01, 1.403, 14.855], [8.253, 7.311, 14.924], [0.042, 4.263, 15.151], [4.058, 4.013, 15.032], [1.839, 2.001, 16.083], [2.227, 7.937, 15.727], [6.285, 4.529, 16.905], [6.244, 7.381, 17.134], [7.344, 1.239, 17.282], [2.504, 5.242, 17.168], [3.868, 8.645, 18.083], [4.194, 2.798, 18.157], [-0.102, 4.472, 18.714], [0.364, 7.465, 18.737], [1.237, 2.028, 19.455], [5.804, 6.418, 19.914], [6.504, 2.878, 20.166], [7.14, 0.069, 20.696], [2.702, 7.224, 20.5], [3.322, 4.337, 20.544], [4.159, 0.788, 21.498], [0.039, 5.301, 21.545], [0.788, 8.778, 22.278], [1.438, 2.831, 22.152], [5.558, 4.698, 22.522]]}}], "notes_on_the_results": {"notes": ["in cell 1 the two interfaces together are rich in the semiconductor's anions, as the search could choose among a face's endings and add atoms; a real contact with fewer to draw on could have another barrier", "in its cell the two crystals have mixed, so the interface isn't abrupt: the barrier there is that of the mixed layer found, and not of the contact's own crystal and face, and the interface energy includes the heat of that reaction, as far as this thin cell and short search let it go", "the search could add or remove atoms at the chemical potentials given, as if from a reservoir, and the interface energy includes what that gained; had the two crystals been their only source, with pure elements left over, the same cells would give 0.06 J/m², or less if those elements reacted in turn"]}, "run_times": ["structure search with the learned potential PET-MAD (102 atoms): 745 s on 16 vCPUs (AMD EPYC).", "r²SCAN relaxation in our DFT code (102 atoms): 145 s on 16 vCPUs (Intel Xeon).", "r²SCAN single point in our DFT code (102 atoms): 416 s on 16 vCPUs (AMD EPYC)."]}